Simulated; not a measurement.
{"formula": "RhBi2", "space_group": "P2_1/c", "property": "relaxed structure and formation energy", "method": {"name": "r²SCAN", "program": "dft", "known_error": "On compounds other than oxides and halides in our tests, it missed measured formation enthalpies by 0.06 eV per atom and volumes by 1.6% on average."}, "notes": ["A learned potential took the relaxation's first steps, and DFT finished it. No distortion of lower symmetry was looked for, except any that an order of spins or orbitals brings, so the crystal may be unstable against one.", "The hull is built from a list of measured and predicted phases of these elements, in the same method. Most of those were relaxed by a learned potential and then loosely by DFT, which in a few left the potential's cell as it was.", "In our tests the cohesive energies of 22 transition metals missed by 0.4 eV per atom on average, and a compound carries its elements' errors in proportion.", "Without spin–orbit coupling, which lowers free atoms of Tl, Pb, Bi and Po, the cohesive energy is too high.", "The states at the Fermi level are averaged over about 0.1 eV.", "A label such as Bi1 counts that element's sites, in the structure's order.", "The formation energy is relative to fcc Rh and rhombohedral Bi.", "Our list of phases has no other structure of this formula, so none was compared."], "values": {"formation_energy_eV_per_atom": -0.22, "energy_above_hull_meV_per_atom": 0, "cohesive_energy_eV_per_atom": 3.56, "band_gap_eV": 0.0, "states_at_fermi_level_per_eV_per_atom": 0.17, "unenhanced_sommerfeld_coefficient_mJ_per_K2_per_mol_of_atoms": 0.41, "density_g_per_cm3": 11.63, "volume_Å3_per_atom": 24.79, "magnetic_order": "none", "formation_energy_with_spin_orbit_eV_per_atom": -0.163, "band_gap_with_spin_orbit_eV": 0.0, "states_at_fermi_level_with_spin_orbit_per_eV_per_atom": null, "dimensions_of_bonding": 3, "is_polar": false, "nearest_neighbours_Å": {"Rh–Bi": 2.69}, "neighbours": {"Rh": "6 Bi at 2.69 to 2.79 Å and 1 Rh at 3.24 Å", "Bi1": "3 Rh (1 at 2.69 and 2 at 2.71 Å) and 1 Bi at 3.07 Å", "Bi2": "3 Rh (1 at 2.76, 1 at 2.77 and 1 at 2.79 Å) and 1 Bi at 3.07 Å"}, "lowest_mixture_of_other_formulas": [{"formula": "RhBi3", "space_group": "Im-3", "share_of_atoms": 0.667, "formation_energy_eV_per_atom": -0.176, "structure_is_by_analogy": true}, {"formula": "RhBi", "space_group": "P6_3/mmc", "share_of_atoms": 0.333, "formation_energy_eV_per_atom": -0.192, "structure_is_from": "the Materials Project"}], "energy_above_that_mixture_meV_per_atom": -39}, "measured": ["Measured at an unlisted temperature: a = 6.921 Å, b = 6.795 Å, c = 6.961 Å and β = 117.73° (Acta Chemica Scandinavica 25, 411, 1971; COD 1540264). The relaxed volume is 2.6% larger. In the measured cell, the relaxed fractional coordinates put every atom within 0.13 Å of its measured place.", "Measured on RhBi2 (phase not stated): band gap 0 eV (a metal, no gap).", "Measured: density 11.86 g/cm³ (α, pycnometric).", "Measured: density 11.86 g/cm³ (arsenopyrite, 298 K).", "Measured: volume 24.14 Å³/atom (diffraction)."], "structure": {"cell": {"a": 6.95, "b": 6.858, "c": 7.005, "beta": 117.02}, "sites": [["Rh", "4e", 0.2289, -0.0009, 0.2147], ["Bi", "4e", 0.1531, 0.1419, 0.8293], ["Bi", "4e", 0.3532, 0.6407, 0.1283]], "relaxed_in": "r²SCAN", "before_relaxation": {"source": "a measured one from the Crystallography Open Database", "space_group": "P2_1/c", "cell": {"a": 6.921, "b": 6.795, "c": 6.961, "beta": 117.73}, "sites": [["Rh", "4e", 0.23, 0, 0.22], ["Bi", "4e", 0.146, 0.141, 0.832], ["Bi", "4e", 0.338, 0.638, 0.132]]}}, "notes_on_the_results": {"notes": ["The values with spin–orbit coupling rest on a further run, with no atom moved. All the others leave it out. In our tests on four compounds of Pb, formation energies lay 0.12 eV per atom below measured enthalpies on average without the coupling, and 0.03 below with it. The states vary steeply with energy near the Fermi level, so their average can be far from the density at that level itself.", "The relaxed crystal is itself among the listed phases, one from the Materials Project, and the Materials Project or the COD lists a sample in its space group.", "No lower state came from starting with parallel spins.", "It has no gap, as the valence and conduction bands overlap, by at least 0.55 eV.", "With spin–orbit coupling it has no gap, as the valence and conduction bands overlap by at least 0.13 eV. Without it there is none, as they overlap by at least 0.55 eV. The two overlaps come from different k-points, so a change in them needn't all be the coupling's."]}, "run_times": {"relaxation_and_ground_state": ["r²SCAN single point, 2 runs (12 atoms): 12 s (5×5×5 k-mesh, light settings) and 53 s (32 k-points, spin-polarised) on 4 vCPUs.", "r²SCAN single point, 3 runs (12 atoms): from 13 s (7×7×7 k-mesh) to 26 s (5×5×5 k-mesh, spin-polarised, light settings) on 16 vCPUs, summing to 60 s.", "r²SCAN relaxation (12 atoms, 128 k-points, 6 steps): 61 s on 16 vCPUs (AMD EPYC).", "r²SCAN single point with band energies, 3 runs (12 atoms, 144 k-points): from 9 s (bands at 40 k-points) to 22 s (bands at 224 k-points) on 16 vCPUs, summing to 47 s.", "r²SCAN single point with density of states (12 atoms, 72 k-points, 576-point k-mesh for the density of states): 13 s on 16 vCPUs (AMD EPYC).", "r²SCAN+SOC single point with density of states (12 atoms, 72 k-points, 576-point k-mesh for the density of states): 4.0 min on 16 vCPUs (AMD EPYC).", "r²SCAN+SOC single point with band energies (12 atoms, 72 k-points, bands at 14 k-points): 51 s on 16 vCPUs (AMD EPYC).", "Together these used 2.2 vCPU-hours."]}}